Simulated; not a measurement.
{"formula": "CoRuS4", "space_group": "P2_1/c", "property": "plasma frequency and Fermi velocity", "method": {"name": "r²SCAN", "program": "The DFT code and BoltzTraP2 26.3.1", "known_error": "In our tests on 28 metals, its plasma frequencies missed the measured ones by 13% in the median and were mostly too high, most of all in the magnets Fe and FeSn, at 1.7 and 2.6 times the measured."}, "notes": ["BoltzTraP2 interpolated the bands from 334 irreducible k-points. The sums over the Fermi surface are at 300 K, without spin–orbit coupling. The plasma frequency is Drude's, unscreened. All electrons are taken to have one mean free path λ, which isn't calculated. Correlations that make electrons heavier are left out.", "These are the figures of the magnetic order that is given, and can change much with that order.", "The remaining notes are on the crystal's structure and ground state.", "Without a U, r²SCAN can turn an insulating sulfide or selenide with moments into a metal, as r²SCAN did GaV₄S₈ in our tests, though most such metals had no gap in HSE06 either.", "r²SCAN can give a metal moments that are too large, or that the real one lacks, and can choose the wrong order."], "structure": {"cell": {"a": 5.559, "b": 5.601, "c": 5.617, "beta": 90.64}, "sites": [["Co", "2a", 0, 0, 0], ["Ru", "2d", 0.5, 0, 0.5], ["S", "4e", 0.1077, 0.1111, 0.6082], ["S", "4e", 0.3866, 0.6097, 0.6098]], "relaxed_in": "r²SCAN", "starting_structure": "a calculated one from the Materials Project"}, "values": {"plasma_frequency_eV": 1.62, "rms_fermi_velocity_1e5_m_per_s": 2.82, "resistivity_times_mean_free_path_1e-16_ohm_m2": 55.4, "lowest_plasma_frequency_eV": 1.43, "highest_plasma_frequency_eV": 1.81, "resistivity_times_mean_free_path_along_best_axis_1e-16_ohm_m2": 47.5, "resistivity_times_mean_free_path_along_worst_axis_1e-16_ohm_m2": 66.5, "spin_polarisation_of_current_percent": 100}, "ground_state": {"method": "r²SCAN", "program": "dft", "energy_above_hull_meV_per_atom": 15, "magnetic_order": "ferromagnetic"}, "notes_on_the_results": {"notes": ["The plasma frequency is 1.81 eV along b, 1.61 at 17° from [10−1] and 1.43 at 16° from [101], with a root mean square of 1.62.", "The resistivity times λ is 47.5 × 10⁻¹⁶ Ω m² along b, 55.3 at 13° from a and 66.5 at 13° from the normal to the ab plane, with a harmonic mean of 55.4.", "The mean plasma frequency is 1.62 eV for the majority spin and 0.00 eV for the minority spin, which add in squares. In these sums the two spins have 0.18 and 0.00 states per eV and atom. With one relaxation time, the current's spin polarisation is 100%, in favour of the majority spin."]}, "run_times": {"this_property": ["r²SCAN single point with band energies, 3 runs (12 atoms, 560 k-points, spin-polarised): from 27 s (bands at 130 k-points) to 50 s (bands at 320 k-points) on 16 vCPUs (AMD EPYC), summing to 1.7 min.", "BoltzTraP2, band interpolation and Boltzmann transport, 2 runs (12 atoms, 5 bands): 3 s (130 irreducible k-points) and 3 s (334 irreducible k-points) on 4 vCPUs (AMD EPYC).", "Together these used 28 vCPU-minutes."]}}